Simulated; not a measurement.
{"formula": "MgBeS2", "space_group": "I-42d", "property": "point defect", "of": {"defect": "Tm on Mg's site"}, "method": {"name": "HSE06 supercell at one k-point, with the atoms held where r²SCAN left them after a search in PBEsol, and corrected for its size, with the 4f electrons of Tm held in the core, as many as Tm³⁺ has", "program": "VASP 6.6.1, with our DFT code for the band gap and the permittivities, and pydefect 0.10.1 for the correction", "known_error": "This sort of defect wasn't checked systematically, but donors' levels deeper than 0.1 eV were 0.3 eV from measured ones on average, and anion vacancies' 0.5 eV; any level at which the 4f shell of Tm gains or loses an electron is missing, and so is any charge that needs one."}, "notes": ["Charges from +1 to −3 were calculated, in a supercell of 48 atoms whose images lie 9.9 Å apart. There, at one mean-value k-point, away from Γ, VASP relaxed 21 defect structures with PBEsol, and then, with r²SCAN, the best at each charge that the defect held. A relaxation stops, often at its first step in the second functional, once it is predicted to gain under 4 meV more in the first or 8 meV in the second, and that gain is counted. One that runs out of steps may have up to 50 meV left. The size correction (after Kumagai and Oba) uses a static permittivity of 7.1 to 7.4 by axis.", "The 4f electrons of Tm are held in the core, so any band edge, level or trapping that they would bring is left out.", "Only the nearest neighbours are listed, so longer bonds may be left out.", "The remaining notes are on the crystal's structure and ground state.", "The gap in r²SCAN is typically 20 to 30% too narrow, by our tests."], "caution": "Some of these results are doubtful; see the notes after them.", "values": {"host_band_gap_eV": 4.18, "stable_charges": null, "transition_levels": [{"charges": "+1/0", "above_valence_band_eV": null, "below_conduction_band_eV": null}, {"charges": "0/-1", "above_valence_band_eV": null, "below_conduction_band_eV": null}]}, "structure": {"cell": {"a": 5.361, "c": 10.105}, "sites": [["Mg", "4a", 0, 0, 0], ["Be", "4b", 0, 0, 0.5], ["S", "8d", 0.2986, 0.25, 0.125]], "relaxed_in": "r²SCAN", "starting_structure": "a calculated one from the Alexandria database"}, "ground_state": {"method": "r²SCAN", "program": "our DFT code", "energy_above_hull_meV_per_atom": 63, "magnetic_order": "none"}, "notes_on_the_results": {"notes": ["VASP then ran HSE06 on four of the defect's structures and on the perfect cell, with the atoms held. Those are the states that were stable in r²SCAN or might become so, and the hybrid hasn't tested any other charge. The valence-band top is the perfect cell's highest level, moved by r²SCAN's step from its k-point to the true top, and the gap of 4.2 eV is HSE06's by our DFT code.", "As the Fermi level rises through the gap, the defect's charge seems to go from +1 to 0, then −1. (+1/0) isn't settled: at a charge of 0, the study in r²SCAN, with self-interaction taken out, traps its electron, and the hybrid binds it less than that study does, and by under 0.6 eV if at all, on a structure from that study. Whatever that state's energy, the charges +1 and −1 cross 4.02 eV above the valence-band top and 0.16 eV below the conduction-band bottom, so the donor level is at least that deep. (0/−1) isn't settled: at a charge of 0, the study in r²SCAN, with self-interaction taken out, traps its electron, and the hybrid binds it less than that study does, and by under 0.6 eV if at all, on a structure from that study. The charge of −1 may not be stable at all, since the state at a charge of 0 may lie lower.", "Counting from the valence-band top, the study from r²SCAN's energies, in the same gap, has (+1/0) at 3.63 eV. That study's energy at a charge of 0 isn't plain r²SCAN's, whose self-interaction tends to spread a carrier. The trapped electron's energy is taken from its orbital, as calculated in the same structure without that carrier.", "At a charge of +1, it has 4 S at 2.54 Å, where Mg had 4 S at 2.44 Å. At a charge of −1, it has 4 S at 2.58 to 2.74 Å and 1 Be at 2.73 Å, where Mg had 4 S at 2.44 Å, and lies 0.3 Å off the site, and one Be atom has moved 1.1 Å towards the defect's site.", "With self-interaction taken out, the study in r²SCAN traps an electron 0.55 eV from the conduction-band bottom, at a charge of 0. Methods can differ by half an eV or more on such a carrier, even on one structure.", "These further numbers aren't settled. A state at a charge of 0 isn't counted, since a carrier is bound less than in r²SCAN with its self-interaction taken out. If it is counted, then by HSE06's own states, at +1, 0 and −1, (+1/0) lies 0.21 eV below the conduction-band bottom, and (0/−1) lies 0.12 eV below the conduction-band bottom.", "No starting structure put a second electron into the first one's distortion, so a state with two may lie lower than any here, which would deepen its level or add one.", "HSE06 often makes so wide a gap too narrow, by a few tenths of an eV or, in the widest, by over 2 eV, so levels may lie further from one edge or both than is given, and one just inside the true gap may be missed."]}, "run_times": {"this_property": ["Our DFT code, r²SCAN single point (8 atoms, 75 k-points): 3 s on 4 vCPUs (Intel Xeon 6975P-C).", "Our DFT code, HSE06 single point (8 atoms, 32 k-points): 5 s on 16 vCPUs (AMD EPYC).", "Our DFT code, r²SCAN single point with band energies (8 atoms, 147 k-points, bands at 4 k-points): 3 s on 4 vCPUs (Intel Xeon 6975P-C).", "Our DFT code, r²SCAN DFPT Γ-point phonons, permittivity and Born charges with their ground state (8 atoms, 75 k-points, further k-points of its own for the field's response): 24 s on 4 vCPUs (AMD EPYC).", "pydefect, finite-size charge corrections, 33 runs: 1 to 3 s each on 4 vCPUs, summing to 69 s.", "Its runs, timed or not, include those on the perfect crystal, and the semilocal search for the defect's structures."]}}